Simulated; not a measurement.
{"formula": "CuRuF7", "space_group": "Imma", "property": "electric field gradients and quadrupole couplings", "method": {"name": "r²SCAN+U (U = 3 eV on Cu)", "program": "dft", "known_error": "In our tests on 74 crystals, none a known magnet or with a U, 83 quadrupole couplings lay typically 10% from the measured ones, but small ones can be far off, and in four salts with nearly degenerate d orbitals Fe's Mössbauer splittings were mostly 1.6 to 3 times too large."}, "notes": ["The gradients are for atoms at rest. Vzz is the tensor's principal value of largest size. A coupling is the size of eQVzz/h, for the isotope's tabulated quadrupole moment Q (Stone, IAEA, INDC(NDS)-0833, 2021). A site's number counts its element's sites in the structure's order.", "The gradients are those of the magnetic state, whose order, uneven filling of the orbitals or slight distortion can give a site a gradient or an asymmetry that the structure's symmetry forbids. Where it makes a site's atoms differ, the largest is given. An NQR line leaves out the hyperfine field of that order, which would split it.", "The remaining notes are on the crystal's structure and ground state.", "r²SCAN+U can choose the wrong magnetic order, or give one to a crystal that really has none.", "Where Cu is beyond divalent, the gap and the moments can be false: r²SCAN with a U gave both to LaCuO₃, whose films are paramagnetic metals (Wang et al., arXiv:2504.07369, 2025)."], "caution": "The crystal's structure or ground state is in some doubt; see the notes after the results.", "values": {"sites": {"Cu": {"Vzz_1e21_V_per_m2": 24.2, "asymmetry": 0.05, "Vzz_axis": "towards a neighbouring F", "isotope": "63Cu", "quadrupole_coupling_size_MHz": 129, "highest_NQR_line_MHz": 64.5}, "Ru": {"Vzz_1e21_V_per_m2": -10.4, "asymmetry": 0.11, "isotope": "101Ru", "quadrupole_coupling_size_MHz": 115, "highest_NQR_line_MHz": 34.5}, "F1": {"Vzz_1e21_V_per_m2": 15.6, "asymmetry": 0.27}, "F2": {"Vzz_1e21_V_per_m2": 12.6, "asymmetry": 0.02}, "F3": {"Vzz_1e21_V_per_m2": 15.3, "asymmetry": 0.18}}}, "structure": {"cell": {"a": 7.017, "b": 11.139, "c": 6.843}, "sites": [["Cu", "4c", 0.25, 0.25, 0.25], ["Ru", "4a", 0, 0, 0], ["F", "4e", 0, 0.25, 0.3364], ["F", "8h", 0, 0.0301, 0.7356], ["F", "16j", 0.1885, 0.1186, 0.0372]], "relaxed_in": "r²SCAN+U (U = 3 eV on Cu)", "starting_structure": "a guess, made by putting other elements into another crystal's structure, and relaxing or resizing it with learned potentials"}, "ground_state": {"method": "r²SCAN+U", "program": "dft", "energy_above_hull_meV_per_atom": 0, "magnetic_order": "antiferromagnetic"}, "notes_on_the_results": {"notes": ["Among the atoms of Cu, Vzz lies along 2 different directions.", "By Löwdin's projections, Cu's d orbitals hold 9.12 electrons, and dxy + dx²−y² − (dxz + dyz)/2 − dz² is +0.80, with z along the axis of Vzz. These counts move charge from anions to cations, so they compare only between sites with like neighbours, and to about 0.03 electron. A positive imbalance makes Vzz more positive, but uneven p orbitals, which aren't counted, often outweigh it.", "The remaining notes are on the crystal's structure and ground state.", "The electrons with a U may settle in several states, and this is the lowest that a search found in this cell.", "The crystal has moments on Ru, which has no U, and in our tests on such compounds the gap in r²SCAN+U was typically a third of HSE06's.", "The ground state leaves out spin–orbit coupling, which is strong on Ru, and can change or remove the moments, and with them the order and any gap."]}, "run_times": {"this_property": ["r²SCAN+U single point with electric field gradients (18 atoms, 144 k-points, spin-polarised): 47 s on 16 vCPUs (AMD EPYC).", "r²SCAN+U single point (18 atoms, 144 k-points, spin-polarised): 59 s on 16 vCPUs (AMD EPYC).", "Together these used 28 vCPU-minutes."]}}